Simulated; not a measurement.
{"formula": "Mg2RuH6", "space_group": "Fm-3m", "property": "surface energy and band edges", "of": {"face": "(1 1 0)", "termination": "half a plane of H, with Mg2RuH2 at 1.18 Å beneath it as cut"}, "method": {"name": "r²SCAN on a slab, with HSE06 for the band edges that are marked so", "program": "dft", "known_error": "In our tests on ten faces, ionisation energies were on average 0.4 eV off in HSE06 and 0.8 in r²SCAN, and up to 1.1 and 1.7 too low (MgO), and seven faces' affinities 0.3 and 0.4 eV off on average, and up to 0.9 and 1.2; the surface energy is untested."}, "notes": ["The band edges are the crystal's own, and leave out the face's states in the gap.", "The cut leaves half of one plane on each side, and a face that ends in a whole plane can have very different values.", "The cut breaks 38.9 Mg–H (2.34 Å) bonds per nm², for the two new faces together.", "The slab is bare and stoichiometric. A learned potential (PET-OMat) chose its cut and starting positions, from which r²SCAN relaxed it, with its middle held. A reconstruction may have been missed.", "The remaining notes are on the crystal's structure and ground state.", "The gap in r²SCAN is typically 20 to 30% too narrow, by our tests."], "values": {"surface_energy_J_per_m2": 0.81, "ionisation_energy_eV": 6.41, "electron_affinity_eV": 2.9, "ionisation_energy_hse06_eV": 7.09, "electron_affinity_hse06_eV": 2.56, "gap_at_face_eV": 2.99, "filled_surface_states_above_valence_top_eV": 0.52, "tensile_surface_stress_averaged_over_directions_N_per_m": 0.0, "outer_atoms_move_out_from_slab_middle_A": {"H": -0.04}}, "structure": {"cell": {"a": 6.605}, "sites": [["Mg", "8c", 0.25, 0.25, 0.25], ["Ru", "4a", 0, 0, 0], ["H", "24e", 0.2526, 0, 0]], "relaxed_in": "r²SCAN", "starting_structure": "a calculated one from the Materials Project", "slab": {"atoms": 72, "thickness_A": 18.7, "surface_cell": {"a": 4.67, "b": 6.61, "gamma": 90.0}}}, "ground_state": {"method": "r²SCAN", "program": "dft", "energy_above_hull_meV_per_atom": 0, "magnetic_order": "none"}, "run_times": {"this_property": ["The learned potential PET-OMat, first guess at the structure, which DFT may not use (9 atoms): 6 s on 4 vCPUs (AMD EPYC).", "The learned potential PET-OMat, screening and relaxations of candidate slabs, 3 runs (at most 128 atoms): from 86 s (1 face) to 7.2 min (7 faces) on 16 vCPUs (AMD EPYC), summing to 13 min.", "r²SCAN relaxation in a fixed cell, 6 runs (cell with vacuum): from 6 s (27 atoms, 16 k-points, 5 steps) to 32 s (99 atoms, 8 k-points, 5 steps) on 16 vCPUs (AMD EPYC), summing to 99 s.", "r²SCAN single point, 7 runs: from 4 s (9 atoms, 175 k-points) to 24 s (45 atoms, 20 k-points, cell with vacuum) on 4 vCPUs (AMD EPYC), summing to 66 s.", "r²SCAN single point, 5 runs (cell with vacuum): from 7 s (45 atoms, 25 k-points) to 21 s (99 atoms, 10 k-points) on 16 vCPUs (AMD EPYC), summing to 67 s.", "r²SCAN single point with band energies, 3 runs (cell with vacuum): from 10 s (45 atoms, 25 k-points, bands at 14 k-points) to 34 s (99 atoms, 10 k-points, bands at 18 k-points) on 16 vCPUs, summing to 72 s.", "r²SCAN single point with band energies, 2 runs (9 atoms, bands at 1 k-point): 3 s (4×4×4 k-mesh) and 3 s (5×5×5 k-mesh) on 4 vCPUs (AMD EPYC).", "HSE06 single point with band energies (9 atoms, 4×4×4 k-mesh, bands at 1 k-point): 8 s on 16 vCPUs (AMD EPYC).", "HSE06 single point, 3 runs (cell with vacuum): from 14 s (27 atoms, 9 k-points) to 52 s (63 atoms, 9 k-points) on 16 vCPUs (AMD EPYC), summing to 83 s.", "Together these used 5.0 vCPU-hours.", "These runs were for 3 cuts of its faces together."]}}